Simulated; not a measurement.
{"formula": "C13H11BrO2", "space_group": "P2_1", "property": "relaxed structure and formation energy", "method": {"name": "r²SCAN+rVV10", "program": "dft", "known_error": "On molecular and organic crystals with hydrogen in our tests, none with a Hubbard U, it put 14 formation energies 0.1 eV per atom below their measured enthalpies, and made volumes 5% too small, on average. Its competing phases and elements may have used any of our builds. Put on one zero, their energies agreed within 0.13 meV per atom in nine of ten, but about one magnetic run in fifty ended in another state."}, "notes": ["The hull is built from a list of measured and predicted phases of these elements, in the same method. Most of those were relaxed by a learned potential and then loosely by DFT, which in a few left the potential's cell as it was.", "The formation energy leaves out zero-point energy, which matters with so much hydrogen.", "The cohesive energy is relative to free atoms, and not to free molecules.", "An organic compound can lie far above the hull and still keep, since its bonds change only over high barriers.", "The groups are judged by their atoms' distances, and leave out bonds to metals.", "A label such as C1 counts that element's sites, in the structure's order.", "The formation energy is relative to graphite, H₂ molecules, O₂ molecules and solid Br₂.", "Our list of phases has no other structure of this formula, so none was compared.", "In a crystal of molecules, the gap in r²SCAN+rVV10 was typically 35 to 45% narrower than by G₀W₀ in our tests."], "structure": {"cell": {"a": 7.437, "b": 6.565, "c": 10.635, "beta": 93.07}, "sites": [["C", "2a", 0.0395, 0.0017, 0.3532], ["C", "2a", 0.0413, 0.9741, 0.4905], ["C", "2a", 0.0562, 0.0108, 0.0921], ["C", "2a", 0.0667, 0.0177, 0.9623], ["C", "2a", 0.0894, 0.5202, 0.115], ["C", "2a", 0.1132, 0.4747, 0.7194], ["C", "2a", 0.1124, 0.5, 0.8534], ["C", "2a", 0.2054, 0.0741, 0.2914], ["C", "2a", 0.2223, 0.9522, 0.5603], ["C", "2a", 0.2554, 0.5101, 0.0608], ["C", "2a", 0.2698, 0.4986, 0.9322], ["C", "2a", 0.3743, 0.0655, 0.4992], ["C", "2a", 0.379, 0.0098, 0.3605], ["H", "2a", 0.0824, 0.531, 0.2164], ["H", "2a", 0.1981, 0.0232, 0.9234], ["H", "2a", 0.2006, 0.241, 0.2869], ["H", "2a", 0.207, -0.0027, 0.6582], ["H", "2a", 0.2362, 0.4283, 0.6767], ["H", "2a", 0.2508, 0.7877, 0.5607], ["H", "2a", 0.3536, 0.2298, 0.508], ["H", "2a", 0.4003, 0.4869, 0.8919], ["H", "2a", 0.3957, 0.8453, 0.3491], ["H", "2a", 0.4906, 0.0862, 0.317], ["H", "2a", 0.5033, 0.029, 0.548], ["O", "2a", 0.0991, 0.4656, 0.4536], ["O", "2a", 0.2115, 0.9992, 0.1638], ["Br", "2a", 0.4676, 0.5045, 0.1688]], "relaxed_in": "r²SCAN+rVV10", "before_relaxation": {"source": "a measured one from the Crystallography Open Database", "space_group": "P2_1", "cell": {"a": 7.542, "b": 6.904, "c": 10.763, "beta": 93.71}, "sites": [["C", "2a", 0.036, 0, 0.3506], ["C", "2a", 0.04, 0.9748, 0.4884], ["C", "2a", 0.0505, 0.0106, 0.0925], ["C", "2a", 0.0604, 0.0184, 0.9648], ["C", "2a", 0.0937, 0.5191, 0.1123], ["C", "2a", 0.1132, 0.4766, 0.7208], ["C", "2a", 0.1136, 0.4987, 0.8548], ["C", "2a", 0.2001, 0.0699, 0.2911], ["C", "2a", 0.2197, 0.9551, 0.557], ["C", "2a", 0.2562, 0.5123, 0.0602], ["C", "2a", 0.2694, 0.5001, 0.9334], ["C", "2a", 0.3686, 0.0586, 0.4972], ["C", "2a", 0.3714, 0.0098, 0.3605], ["H", "2a", 0.0879, 0.5241, 0.1983], ["H", "2a", 0.1706, 0.0232, 0.9308], ["H", "2a", 0.1966, 0.2117, 0.2883], ["H", "2a", 0.2117, 0.0069, 0.6402], ["H", "2a", 0.2181, 0.4459, 0.6844], ["H", "2a", 0.2491, 0.8184, 0.5622], ["H", "2a", 0.3525, 0.1973, 0.506], ["H", "2a", 0.3801, 0.4928, 0.9004], ["H", "2a", 0.3871, 0.8711, 0.3514], ["H", "2a", 0.4696, 0.0772, 0.3258], ["H", "2a", 0.4809, 0.0205, 0.5391], ["O", "2a", 0.0964, 0.4638, 0.4577], ["O", "2a", 0.2056, 0.9989, 0.1652], ["Br", "2a", 0.4661, 0.5069, 0.1675]]}}, "values": {"formation_energy_eV_per_atom": -0.133, "energy_above_hull_meV_per_atom": 214, "cohesive_energy_eV_per_atom": 5.06, "band_gap_eV": 2.14, "gap_is_direct": false, "least_direct_gap_eV": 2.21, "density_g_per_cm3": 1.79, "volume_Å3_per_atom": 9.6, "magnetic_order": "none", "covalent_groups_of_non_metals_per_formula_unit": {"C13H11BrO2": 1}, "dimensions_of_bonding": 0, "is_polar": true, "nearest_neighbours_Å": {"C–H": 1.08, "C–O": 1.23, "C–C": 1.35, "C–Br": 1.9}, "neighbours": {"C1": "3 C (1 at 1.35, 1 at 1.47 and 1 at 1.51 Å)", "C2 and C3": "1 O at 1.23 to 1.35 Å and 2 C at 1.39 to 1.51 Å", "C4, C5, C6 and C11": "1 H at 1.08 to 1.09 Å and 2 C at 1.35 to 1.44 Å (C–C–C 119 to 120°)", "C7": "3 C (1 at 1.40, 1 at 1.41 and 1 at 1.44 Å)", "C8": "1 H at 1.10 Å, 1 O at 1.45 Å and 2 C at 1.51 Å", "C9, C12 and C13": "2 H at 1.09 to 1.10 Å (107 to 108° apart) and 2 C at 1.51 to 1.53 Å (C–C–C 110 to 114°)", "C10": "2 C at 1.38 and 1.39 Å (122° apart) and 1 Br at 1.90 Å", "H1, H2, H3, H4, H5, H6, H7, H8, H9, H10 and H11": "1 C at 1.08 to 1.10 Å", "O1": "1 C at 1.23 Å", "O2": "2 C at 1.35 and 1.45 Å (116° apart)", "Br": "1 C at 1.90 Å"}, "lowest_mixture_of_other_formulas": [{"formula": "C", "share_of_atoms": 0.426}, {"formula": "CH4", "space_group": "I-43m", "share_of_atoms": 0.278, "formation_energy_eV_per_atom": -0.258, "structure_is_from": "the Materials Project"}, {"formula": "(H3O)Br·2H2O", "space_group": "Cc", "share_of_atoms": 0.204, "formation_energy_eV_per_atom": -0.978, "structure_is_from": "the Materials Project"}, {"formula": "(H3O)Br", "space_group": "R3m", "share_of_atoms": 0.093, "formation_energy_eV_per_atom": -0.827, "structure_is_from": "the Materials Project"}], "energy_above_that_mixture_meV_per_atom": 214}, "measured": ["Measured at 296 K: a = 7.542 Å, b = 6.904 Å, c = 10.763 Å and β = 93.71° (Xia et al., Acta Crystallographica E, 2009; COD 2223177). The relaxed volume is 7.3% smaller. In the measured cell, the relaxed fractional coordinates put every atom but H within 0.07 Å of its measured place, and every H within 0.23 Å. A measured place of H is often rough, above all where it was found with X-rays, which hardly see H and put it too near the atom that it is bonded to."], "notes_on_the_results": {"notes": ["DFT reaches this structure both by itself and after a learned potential has taken the relaxation's first steps. No distortion of lower symmetry was looked for, except any that an order of spins or orbitals brings, so the crystal may be unstable against one.", "Its volume ends 7% smaller than in the measured structure from which it began. The calculation leaves out thermal and zero-point expansion.", "The strongest bonds, judged by their lengths, form separate C₁₃H₁₁O₂Br groups, and the shortest contact between those is H–H at 2.21 Å. Between atoms other than H it is C–O at 3.22 Å.", "No moments survive from a start with parallel spins.", "The band gap is indirect, from the zone-boundary point k = (0.5, 0, 0) to the zone-boundary point k = (0, 0, 0.5). The least direct gap lies at a point near k = (0.16, 0, −0.49). Here k is in the reciprocal axes of the conventional cell."]}, "run_times": {"relaxation_and_ground_state": ["The learned potential PET-MAD, first guess at the structure, which DFT may not use (54 atoms): 21 s on 4 vCPUs (Intel Xeon).", "r²SCAN+rVV10 single point, 2 runs (54 atoms, 18 k-points, spin-polarised): 17 to 20 s each on 16 vCPUs (AMD EPYC).", "r²SCAN+rVV10 relaxation, 4 runs (54 atoms): from 14 s (18 k-points, 2 steps) to 43 s (18 k-points, 12 steps) on 16 vCPUs (AMD EPYC), summing to 1.7 min.", "r²SCAN+rVV10 single point with band energies, 3 runs (54 atoms, 18 k-points): from 11 s (bands at 10 k-points) to 34 s (bands at 73 k-points) on 16 vCPUs (AMD EPYC), summing to 65 s.", "Together these used 56 vCPU-minutes."]}}